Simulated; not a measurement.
{"formula": "NdCuSe2", "space_group": "P2_1/c", "property": "elastic stiffness", "method": {"name": "r²SCAN, from the stresses under strains of about 1% with the atoms relaxed, at 0 K", "program": "our DFT code", "known_error": "In our tests of r²SCAN on semiconductors and insulators without moments, the bulk modulus was typically 6% from the measured one (167 crystals), and the shear modulus 4%, mostly too high (57)."}, "notes": ["The constants are the independent ones, in Voigt's notation, with x along a and y in the plane of a and b.", "The first three moduli are a polycrystal's, as Hill's means of Reuss's and Voigt's bounds, and they give the sound speeds and the Debye temperature. The hydrostatic bulk modulus is a single crystal's, in the limit of zero pressure. The minimum conductivity is Cahill's estimate of what vibrations alone would carry in the same solid fully disordered, at high temperature, and isn't the crystal's.", "An elastically stable crystal can still have unstable vibrations.", "With 4f held in the core, any softening from those electrons' order or their response to a strain is left out. In our tests on 19 such crystals of trivalent lanthanides, eight of them elements, the bulk modulus was typically 4% from the measured one.", "The remaining notes are on the crystal's structure and ground state.", "Nd is calculated as trivalent, with its 4f electrons held in the core, so their moment and levels are left out. Its PAW file is pslibrary's, regenerated with an added f projector that was set by agreement with VASP.", "r²SCAN puts Cu's and Ag's filled d levels too high, so such a compound's gap is typically 0.6 to 1.1 eV too narrow, and can close."], "structure": {"cell": {"a": 6.748, "b": 7.478, "c": 7.182, "beta": 96.76}, "sites": [["Nd", "4e", 0.1926, 0.047, 0.2998], ["Cu", "4e", 0.4298, 0.6569, 0.4516], ["Se", "4e", 0.0834, 0.724, 0.4978], ["Se", "4e", 0.4058, 0.1134, 0.7219]], "relaxed_in": "r²SCAN", "starting_structure": "a measured one from the Crystallography Open Database"}, "values": {"bulk_modulus_GPa": 67.8, "shear_modulus_GPa": 34.5, "young_modulus_GPa": 88.6, "poisson_ratio": 0.28, "elastically_stable": true, "elastic_constants_GPa": {"C11": 89.4, "C12": 47.0, "C13": 47.2, "C22": 139, "C23": 46.5, "C33": 110, "C44": 38.1, "C55": 30.4, "C66": 43.6, "C15": 4.2, "C25": -1.4, "C35": -4.2, "C46": -3.8}, "density_g_per_cm3": 6.75, "hydrostatic_bulk_modulus_GPa": 66.8, "bulk_modulus_bounds_GPa": [66.8, 68.8], "shear_modulus_bounds_GPa": [33.5, 35.6], "universal_anisotropy_index": 0.34, "bulk_over_shear_modulus": 1.96, "young_moduli_along_x_y_z_GPa": [61.8, 108, 79.8], "linear_compressibilities_along_x_y_z_per_TPa": [6.99, 3.26, 4.71], "longitudinal_sound_speed_km_per_s": 4.11, "transverse_sound_speed_km_per_s": 2.26, "mean_sound_speed_km_per_s": 2.52, "debye_temperature_K": 266, "minimum_lattice_thermal_conductivity_W_per_m_K": 0.6}, "ground_state": {"method": "r²SCAN", "program": "our DFT code", "energy_above_hull_meV_per_atom": 0, "magnetic_order_without_4f_moments": "none"}, "run_times": {"this_property": ["Our DFT code, r²SCAN relaxation in a fixed cell for the elastic constants, 9 runs (16 atoms, 60 k-points): from 12 s (2 steps) to 34 s (5 steps) on 16 vCPUs (AMD EPYC), summing to 3.7 min."]}}